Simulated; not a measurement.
{"formula": "MnNi6Al", "space_group": "P4/mmm", "property": "orbital make-up of the electronic states", "method": {"name": "r²SCAN, with Löwdin's projections of the states", "program": "our DFT code", "known_error": "In our tests on 61 crystals, our DFT code and VASP agreed within 0.05 eV on a centre and 1 point on a share nine times in ten, but another choice of orbitals often changes a share by 10 to 60% of itself, and typically moves a centre by 0.1 eV, or by 0.3 for an early metal's d and 0.7 for a metal's p."}, "notes": ["Our DFT code projects the states on free atoms' orbitals, made orthogonal by Löwdin's method, and our own script averages over energy, so counts and shares are approximate.", "A shell's centre is the mean energy of the middle 80% of its filled states, over all its element's atoms, and its marks are the means around their 10% and 90% points. Its count includes its share of the bonds, so a formally empty shell has one too.", "Energies are from the Fermi level, and states are counted down to −12 eV, or −17 for Al 3p. A shell may have gaps between its marks, so its centre is a mean and needn't be a level. Weight in a distant band can pull a mark far out, and the centre too.", "Densities of states are of both spins, and are converged to about 5%, except beside narrow peaks and in dips. Those at the Fermi level are averaged over about 0.1 eV, so beside a steep edge they take in its tail.", "The rest of the states lies in shells that aren't named, such as most elements' outer s, or in no orbital, as between the atoms. Most metals' empty p shells aren't projected on, so their neighbours' counts and shares take in part of that weight.", "The remaining notes are on the crystal's structure and ground state.", "r²SCAN can give a metal moments that are too large, or that the real one lacks, and can choose the wrong order."], "structure": {"cell": {"a": 3.544, "c": 7.05}, "sites": [["Mn", "1a", 0, 0, 0], ["Ni", "1c", 0.5, 0.5, 0], ["Ni", "1d", 0.5, 0.5, 0.5], ["Ni", "4i", 0, 0.5, 0.2519], ["Al", "1b", 0, 0, 0.5]], "relaxed_in": "r²SCAN", "starting_structure": "a calculated one from the Materials Project"}, "values": {"filled_shells": {"Mn 3d": {"electrons_per_atom": 5.7, "centre_eV": -2.61, "lower_mark_eV": -4.6, "upper_mark_eV": -0.8}, "Ni 3d": {"electrons_per_atom": 8.8, "centre_eV": -2.12, "lower_mark_eV": -4.0, "upper_mark_eV": -0.8}, "Al 3p": {"electrons_per_atom": 2.5, "centre_eV": -4.31, "lower_mark_eV": -7.3, "upper_mark_eV": -1.5}}, "states_at_the_fermi_level_per_eV_per_atom": 0.49, "mean_states_per_eV_per_atom_in_ranges_from_the_fermi_level": {"−1.5 to 0 eV": 1.81, "−0.3 to 0 eV": 0.5, "0 to 0.3 eV": 0.59, "0 to 1.5 eV": 0.44}, "shares_at_the_fermi_level_percent": {"Ni 3d": 74, "Mn 3d": 6, "Al 3p": 4, "the rest": 16}, "states_at_the_fermi_level_per_eV_per_atom_of_its_element": {"Mn 3d": 0.25, "Ni 3d": 0.48, "Al 3p": 0.17}}, "ground_state": {"method": "r²SCAN", "program": "our DFT code", "energy_above_hull_meV_per_atom": 8, "magnetic_order": "ferromagnetic"}, "notes_on_the_results": {"notes": ["Within 1.5 eV of the Fermi level the density of states, per eV and atom and averaged over about 0.1 eV, is highest (3.15) at −0.90 eV. Within 1.5 eV of the Fermi level it is lowest (0.23) at +0.80 eV."]}, "run_times": {"this_property": ["Our DFT code, r²SCAN single point with density of states (8 atoms, 500 k-points, 3,610-point k-mesh for the density of states, spin-polarised): 48 s on 16 vCPUs (Intel Xeon)."]}}